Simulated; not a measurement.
{"film": "amorphous In–Zn oxide (In:Zn = 5:1)", "defect": "one N in place of an O", "series": "N atoms in place of O in amorphous In–Zn oxide (In:Zn = 5:1), from site to site", "method": "Plane-wave PAW DFT in our DFT code, at the one k-point (¼, ¼, ¼) and at the film's own fixed lattice. r²SCAN found the structures, with the middle of a smooth cutoff at 330 eV in the searches and then at 540 eV. HSE06, DD-PBE0 and HISS are single points at those structures, at 510 eV. DD-PBE0 has 1/ε∞ = 0.244 of exact exchange, by the film's calculated ε∞, and HISS is a double range-separated hybrid. An even number of electrons was relaxed without spin, and then tested for a lower magnetic state in r²SCAN, but not in the hybrids. \"HSE06, relaxed\" is no single point, but has each structure converged again in HSE06. At each charge DFT relaxed starting structures about the site. Where a first round of those gave a form of the wanted sort, with an even number of electrons, a learned potential proposed more. The lowest form of that sort was taken, which needn't be the lowest in the cell. Where hops were searched, it then settled, step by step, into any lower minimum that it reaches with its charge kept, either over less than 0.2 eV or, if that minimum is no hop away, by a way no higher than its lowest hop. The film wasn't annealed about it. At −1 it's the ion N³⁻ at the chosen O's site, or within 2.5 Å of it. At 0 that N has one hole, and at +1 it's bonded to a neighbouring O, wherever the two then lie. A lone N with two holes, or one that is bonded to several O, wasn't searched. A single hole counts as trapped if two atoms have at least 0.45 of its spin in r²SCAN, by Hirshfeld's moments. r²SCAN tends to spread a hole, and to distort the film too little about it. It may find none where a hybrid would, and the hybrids' single points may bind one too weakly. That, or a missed form, would make the correlation energy U too low. A formation energy has the Fermi level at the same method's conduction edge, counts N from ½N₂ and O from ½O₂ at rest, and has Kumagai and Oba's correction for a charge's images. A level (q/q′) is the Fermi level at which those charges' lowest forms tie. Unless they say otherwise, levels are counted from the same method's conduction edge in the perfect cell, with its atoms at rest, so a positive one is in the band. The valence edge is that cell's highest filled level, and a level under it means that the holes would rather be in the band. Two charges' forms may lie at different places, and what is calculated from both then includes the energy of that move. The edges are from a 2×2×2 mesh through Γ. Electrons that spread over more than a quarter of the atoms are the band's, and give no value. Atoms' charges and spins, lengths and harmonic wavenumbers are r²SCAN's, the last with all but the defect's own atoms held. A free energy adds the ideal gases, those atoms' modes and an O₂'s spin states, less the chosen O's three modes for each O of the film that those atoms include or replace, and no other change in the film's vibrations or edges. To see whether the glass itself had relaxed, each of r²SCAN's forms was undone and relaxed, which can miss a gain. A form one hop away wasn't, and may include one. It's the end of a hop that was recorded, and others may end lower. In, Ga and Zn count as bonded to O, F or N within 2.65, 2.35 and 2.5 Å, and to Cl within 0.35 more. Two anions are bonded within 2.1 Å, or 2.3 with Cl. A metal's count of O leaves out an added O₂. Its bond to O is broken or made if it passes that length by 0.15 Å on both sides. Coordinates are in Å from the middle of the defect's anions, or from the O that has most of a lone hole, as are a form's distances to the chosen site and to other forms. The film's change leaves out any atom that is added or taken out, with its bonds.", "film's_making": "The film is modelled by 7 cubic, periodic and stoichiometric cells of 174 atoms, with no surface and no hydrogen of their own. A learned potential cooled each from a melt, at 30 K/ps from 1,900 to 700 K, at no pressure. Most compositions were cooled more slowly, but those like this one then tend to crystallise. 1 more of this film's cells was dropped for beginning to crystallise. r²SCAN relaxed the cells to zero pressure, though a cube keeps a shear stress of about 1 GPa, and aged them: it put a vacancy (neutral, and +2) or a proton at each O, or a hydride beside each metal atom, relaxed, undid that and relaxed again, and kept any form that was over 0.04 eV lower with no O–O or metal–metal bond. A wider search can still find lower ones. A sputtered or ALD film isn't made so, and its structure may differ.", "known_errors": "At 30 sites of ten such defects in three compositions, r²SCAN's search was repeated with up to twice the starts and other random shakes. Of their 55 forms, 51 kept their energy within 0.05 eV. The other four differed by 0.3 to 0.5 eV (20 to 35% of r²SCAN's mean gap), two each way, so a search can miss a lower form. In cells four times as large, relaxed again in r²SCAN at the lower cutoff and with no new search, 55 formation energies moved by 0.13 eV, and 39 levels by 0.12 (root mean squares; both about 9% of that gap). Those of charged added O, of two holes and of two trapped electrons moved by up to 0.5. At the same structures, 16 r²SCAN levels differed in VASP by 0.04 eV, and 47 formation energies by 0.08 (root mean squares; 3 and 6% of that gap). From each method's conduction edge, 27 two-electron levels of added O, and of N, F or Cl in an O's place, lay on average 0.60 eV higher in r²SCAN than in the RPA with G₀W₀'s edge, and 0.42 higher in HSE06 (20 and 14% of G₀W₀'s gap). DD-PBE0's and HISS's differed from the RPA's by 2 and 4% of it (root mean squares).", "lab_check": "No energy or level of this defect in an amorphous film was compared with a measurement, so those and their trends with composition are unchecked. In crystals, the enthalpies of making Zn₃N₂, GaN and InN from their metals' oxides and N₂, with O₂ given off, were compared with measured ones, at 298 K and with r²SCAN's harmonic modes. HSE06's were 8% too low (0.39 eV for each N; a root mean square), which misses our bar of 0.2 eV, DD-PBE0's 8%, r²SCAN's 6% and HISS's 3%. HSE06's changes between metals were off by 22% of the measured changes, within our bar of 50%. In crystalline ZnO, the (0/−1) level's depth under the conduction edge was compared with a measured optical threshold. HSE06's was 45% too shallow (0.95 eV), which misses our bar of 0.3 eV, r²SCAN's 72%, DD-PBE0's 30% and HISS's 27%, though a threshold can overstate a level's depth. There HSE06 puts most of the neutral form's hole on N, as is observed. The level's change between oxides is unchecked. HSE06's gap of amorphous InGaZnO₄ is 21% under measured ones, and DD-PBE0's and HISS's are 8 to 9% over.", "cell": {"atoms": "In60 Zn12 O102", "side_Å": 13.3, "film's_density_g/cm³": 6.63}, "site": "cell 1, site 137 (In3), an O that was chosen at random, apart from its cell's others", "that_O_in_the_perfect_film": {"its_metals_(and_how_many_O_each_has)": "In at 2.06 Å (5 O), In at 2.13 Å (5 O), In at 2.24 Å (6 O)", "Bader_charge_e": -1.3, "electron's_potential_energy_over_the_mean_at_O_eV": 0.32, "atoms_within_3.5_Å_of_it_xyz": "O 0.00 0.00 0.00; In -0.64 0.69 1.84; In 1.72 0.24 -1.24; In -2.14 -0.51 -0.45; O 1.05 -1.48 -2.34; O 0.58 -0.85 2.81; O -2.62 1.21 0.83; O 1.24 -2.63 0.78; O -2.40 -1.27 1.52; In 0.22 -2.95 -1.01; O -2.02 0.51 -2.34; O -1.60 -2.14 -1.73; In 2.48 -1.06 1.71; O -0.32 3.11 -0.63; O 3.08 -1.00 -0.28; O 0.36 2.57 2.21; O 1.41 1.70 -2.68; Zn -0.20 -2.64 2.26; In -0.69 -0.93 -3.29"}, "cell's_gap_eV": {"r²SCAN": 0.87, "HSE06": 1.89, "DD-PBE0": 2.52, "HISS": 2.82, "HSE06, relaxed": 1.94}, "calculated_static_permittivity_in_the_correction": 15.4, "charges": [{"charge": "+1", "starting_structures": "42", "it_is": "N bonded to an O", "bonds": ["O–N at 1.502 Å"], "its_anions": [{"atom": "O", "its_metals_(and_how_many_O_each_has)": "In at 2.18 Å (6 O), Zn at 2.21 Å (6 O), In at 2.32 Å (6 O)", "Bader_charge_e": -0.9}, {"atom": "N", "its_metals_(and_how_many_O_each_has)": "In at 2.09 Å (4 O), In at 2.14 Å (4 O), In at 2.17 Å (5 O)", "Bader_charge_e": -0.85}], "from_the_chosen_site_Å": 0.87, "film's_change": {"furthest_move": "O by 1.98 Å", "move_over_0.5_Å": "3 O and 2 In", "bonds_broken": "4 In–O", "bonds_made": "5 In–O and 1 Zn–O"}, "atoms_within_3.5_Å_xyz": "O -0.44 -0.60 -0.07; N 0.44 0.60 0.07; In -0.91 1.55 1.43; In 1.97 -0.30 1.32; In 0.93 1.22 -1.87; O 0.07 -0.19 2.57; Zn -0.83 -1.73 1.80; In 0.03 -2.19 -1.49; In -2.50 0.03 -0.91; O 2.17 -1.74 -0.26; O -1.37 1.22 -2.30; O 0.83 -0.70 -2.81; O -2.97 -0.73 1.03; O -2.78 1.80 0.34; O -1.94 -1.50 -2.33; O -1.39 -3.18 -0.05", "its_own_atoms'_wavenumbers_cm⁻¹": [815, 701, 551, 428, 360, 292], "formation_energy_eV": {"r²SCAN": 4.11, "HSE06": 4.18, "DD-PBE0": 4.47, "HISS": 4.81, "HSE06, relaxed": 4.21}, "of_which_the_images'_correction_in_r²SCAN_eV": 0.08, "to_add_for_a_free_energy_eV": {"against": "1 bar of N₂ and 0.2 bar of O₂"}}, {"charge": "0", "starting_structures": "8, of which 1 shared their charge with a band, or had no bond to hold it", "its_anions": [{"atom": "N", "its_metals_(and_how_many_O_each_has)": "In at 2.10 Å (4 O), In at 2.18 Å (4 O), In at 2.29 Å (5 O)", "Bader_charge_e": -1.13, "spin": 0.83}], "atoms_with_at_least_0.1_of_the_hole's_spin": [{"atom": "N", "its_metals_(and_how_many_O_each_has)": "In at 2.10 Å (4 O), In at 2.18 Å (4 O), In at 2.29 Å (5 O)", "Bader_charge_e": -1.13, "spin": 0.83, "is_the_defect's_own_atom": true}], "from_the_chosen_site_Å": 0.09, "film's_change": {"furthest_move": "Zn by 0.51 Å", "move_over_0.5_Å": "1 Zn", "bonds_made": "1 Zn–O"}, "atoms_within_3.5_Å_xyz": "N 0.00 0.00 0.00; In -0.66 0.66 1.89; In 1.76 0.12 -1.27; In -2.17 -0.61 -0.42; O 1.16 -2.65 0.77; O -2.68 1.12 0.82; O 1.04 -1.60 -2.35; O -0.34 2.96 -0.62; O 0.54 -0.93 2.85; O -2.06 0.42 -2.30; In 2.45 -1.12 1.71; O -2.46 -1.38 1.55; In 0.19 -3.07 -1.03; O -1.63 -2.24 -1.73; O 3.09 -1.12 -0.27; O 0.31 2.55 2.28; O 1.44 1.60 -2.69; In -0.71 -1.00 -3.27", "formation_energy_eV": {"r²SCAN": 4.38, "HSE06": 4.41, "DD-PBE0": 4.41, "HISS": 4.48, "HSE06, relaxed": 4.4}}, {"charge": "−1", "starting_structures": "25", "it_is": "a nitride ion", "its_anions": [{"atom": "N", "its_metals_(and_how_many_O_each_has)": "In at 2.08 Å (4 O), In at 2.14 Å (4 O), In at 2.31 Å (5 O), In at 2.33 Å (5 O)", "Bader_charge_e": -1.55}], "from_the_chosen_site_Å": 0.28, "film's_change": {"furthest_move": "In by 0.60 Å", "move_over_0.5_Å": "1 In and 1 Zn", "bonds_broken": "1 In–O", "bonds_made": "1 Zn–O"}, "atoms_within_3.5_Å_xyz": "N 0.00 0.00 0.00; In -0.87 0.92 1.64; In 1.49 0.33 -1.50; In 1.76 -0.79 1.28; In -2.20 -0.49 -0.57; O 1.01 -2.65 0.58; O 0.18 -0.84 2.77; O 2.88 -0.91 -0.49; O 0.87 -1.43 -2.59; In 0.04 -2.88 -1.22; O -2.85 1.27 0.60; O -2.70 -1.25 1.36; O -2.17 0.57 -2.45; O -0.51 3.21 -0.83; O -1.78 -2.10 -1.94; Zn -0.45 -2.62 2.11; O 0.14 2.77 2.09", "its_own_atoms'_wavenumbers_cm⁻¹": [671, 402, 348], "highest_filled_Kohn–Sham_level,_where_it's_over_the_valence_edge_and_lies_at_the_defect,_from_the_conduction_edge_eV": {"r²SCAN": -0.23, "HSE06": -1.03, "DD-PBE0": -1.66, "HISS": -1.79, "HSE06, relaxed": -1.14}, "formation_energy_eV": {"r²SCAN": 4.76, "HSE06": 4.55, "DD-PBE0": 4.28, "HISS": 4.41, "HSE06, relaxed": 4.5}, "of_which_the_images'_correction_in_r²SCAN_eV": 0.1, "to_add_for_a_free_energy_eV": {"against": "1 bar of N₂ and 0.2 bar of O₂", "100 °C": -0.05}}], "between_the_charges'_forms_in_r²SCAN_Å": {"+1 and 0": 0.9, "+1 and −1": 0.7, "0 and −1": 0.3}, "levels_from_the_conduction_edge_eV": {"(+1/−1)": {"r²SCAN": 0.32, "HSE06": 0.18, "DD-PBE0": -0.1, "HISS": -0.2, "HSE06, relaxed": 0.15}, "(+1/0)": {"r²SCAN": 0.27, "HSE06": 0.23, "DD-PBE0": -0.06, "HISS": -0.33, "HSE06, relaxed": 0.2}, "(0/−1)": {"r²SCAN": 0.38, "HSE06": 0.14, "DD-PBE0": -0.13, "HISS": -0.07, "HSE06, relaxed": 0.1}}, "those_levels_over_the_valence_edge_eV": {"(+1/−1)": {"r²SCAN": 1.19, "HSE06": 2.07, "DD-PBE0": 2.42, "HISS": 2.62, "HSE06, relaxed": 2.09}, "(+1/0)": {"r²SCAN": 1.14, "HSE06": 2.12, "DD-PBE0": 2.46, "HISS": 2.49, "HSE06, relaxed": 2.14}, "(0/−1)": {"r²SCAN": 1.24, "HSE06": 2.03, "DD-PBE0": 2.39, "HISS": 2.75, "HSE06, relaxed": 2.04}}, "correlation_energy_U,_the_second_electron's_level_less_the_first's_eV": {"r²SCAN": 0.11, "HSE06": -0.09, "DD-PBE0": -0.07, "HISS": 0.26, "HSE06, relaxed": -0.1}, "stablest_of_these_charges_at_the_conduction_edge,_before_any_hop": {"r²SCAN": "+1", "HSE06": "+1", "DD-PBE0": "−1", "HISS": "−1", "HSE06, relaxed": "+1"}, "those_methods_agree_on_it": false, "formation_energy_of_this_site's_bare_vacancy,_before_any_settling_elsewhere,_by_charge_eV": {"0": {"r²SCAN": 3.35, "HSE06": 3.08, "DD-PBE0": 3.11, "HISS": 3.48, "HSE06, relaxed": 3.08}}, "energy_of_filling_it_from_½N₂,_with_electrons_at_the_conduction_edge_eV": {"from charge 0 to −1": {"r²SCAN": 1.41, "HSE06": 1.47, "DD-PBE0": 1.17, "HISS": 0.93, "HSE06, relaxed": 1.42}}, "notes": ["At charge +1, the film doesn't go back once the defect is undone, but in r²SCAN stays 0.08 eV over where it began.", "At charge −1, in r²SCAN, the highest filled level lies over the conduction edge or within 0.3 eV of it, so in a larger cell the band may take its electrons."], "note_on_the_runs": "A run of rough relaxations has up to four, with the time of all and the steps of the longest.", "run_times": ["rough r²SCAN relaxations of a search, in our DFT code, 36 runs (174 atoms): 81 to 3,136 s each on 4 vCPUs (AMD EPYC, Intel Xeon).", "relaxations with a learned potential, and not DFT, 2 runs (174 atoms): 6 to 7 s each on one shared H100.", "r²SCAN relaxation and single point, in our DFT code, 6 runs (174 atoms): 217 to 1,086 s each on 8 vCPUs (AMD EPYC, Intel Xeon).", "single points in HSE06, DD-PBE0, HISS, with the search for lower states, in our DFT code, 3 runs (174 atoms): 995 to 4,787 s each on 16 vCPUs (AMD EPYC, Intel Xeon).", "HSE06 relaxation and single point, in our DFT code, 3 runs (174 atoms): 838 to 2,343 s each on 16 vCPUs (AMD EPYC, Intel Xeon).", "r²SCAN force constants by finite differences, in our DFT code, 3 runs (174 atoms): 223 to 563 s each on 8 vCPUs (AMD EPYC, Intel Xeon).", "the molecule N₂ in each method, with its modes, in our DFT code (2 atoms): 167 s on 8 vCPUs (AMD EPYC).", "the molecule O₂ in each method, in our DFT code (2 atoms): 76 s on one H200.", "rough r²SCAN relaxations of a search, in our DFT code (174 atoms): 17 s on one H200.", "r²SCAN relaxation and single point, in our DFT code (174 atoms): 19 s on one H200.", "single points in HSE06, DD-PBE0, HISS, with the search for lower states, in our DFT code (174 atoms): 64 s on one H200.", "HSE06 relaxation and single point, in our DFT code (174 atoms): 21 s on one H200.", "single points in r²SCAN, HSE06, DD-PBE0, HISS, with the search for lower states, in our DFT code (174 atoms): 143 s on one H200.", "single points in HSE06, with the search for lower states, in our DFT code (174 atoms): 45 s on one H200."]}